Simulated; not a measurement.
{"material": "amorphous Sb₂₉Ge₂₁In₁₀Se₄₀", "nominal_atomic_percent": {"Ge": 21.0, "In": 10.0, "Sb": 29.0, "Se": 40.0}, "how_its_cells_were_made": "A learned potential (a NEP) cooled 6 melts of about 100 atoms (starting temperature 1200 K) at 0.7 K/ps, under 0.3 GPa, and another, PET-MAD, annealed them. VASP, in r²SCAN+rVV10 without spin, then relaxed each glass's atoms and volume at 0 K. The melts were cooled under a load, which was chosen to bring six trial glasses near their measured densities. So fast a quench leaves more disorder than a real glass has, and the composition may really crystallise or unmix.", "cell": "Number 4 of 6. One cell's values scatter about the glass's.", "atoms_in_the_cell": {"Ge": 21, "In": 10, "Sb": 30, "Se": 41}, "structure": {"method": "A learned potential's quench, last relaxed in r²SCAN+rVV10 by our DFT code.", "cubic_cell_side_angstrom": 14.227, "positions_angstrom": {"Ge": [[11.35, 5.28, 10.37], [11.2, 12.84, 4.47], [1.95, 7.34, 8.44], [10.38, 1.83, 10.53], [3.58, 5.14, 13.46], [4.79, 1.94, 0.11], [10.59, 6.59, 2.02], [8.66, 2.31, 13.44], [2.77, 5.29, 7.36], [3.85, 0.53, 9.93], [6.52, 2.93, 3.19], [3.5, 11.53, 1.85], [6.33, 2.93, 12.65], [2.68, 13.87, 2.61], [3.51, 8.66, 0.45], [0.51, 4.69, 4.53], [0.44, 8.4, 5.25], [1.5, 12.01, 8.16], [7.42, 4.96, 1.83], [11.37, 1.38, 2.28], [12.36, 8.19, 2.87]], "In": [[12.0, 7.25, 5.99], [12.6, 14.0, 7.9], [10.39, 2.64, 4.78], [1.11, 2.24, 13.37], [13.87, 12.95, 4.27], [11.88, 0.07, 14.2], [11.02, 9.31, 13.87], [14.04, 10.69, 1.25], [7.16, 8.72, 1.03], [11.85, 4.81, 0.48]], "Sb": [[4.15, 5.97, 5.12], [13.83, 7.61, 11.67], [2.02, 1.12, 6.46], [1.25, 2.5, 3.21], [8.26, 9.68, 3.8], [5.02, 10.68, 9.0], [4.15, 3.12, 4.55], [8.25, 4.71, 8.65], [8.44, 8.43, 7.98], [6.49, 8.64, 5.85], [9.48, 11.05, 7.8], [6.91, 12.6, 7.77], [6.06, 5.69, 12.65], [6.95, 9.12, 10.37], [6.39, 1.09, 10.73], [8.26, 11.52, 11.39], [0.78, 0.59, 9.07], [3.84, 12.18, 11.14], [5.81, 2.71, 6.9], [4.01, 3.66, 9.08], [5.37, 11.28, 5.72], [10.61, 10.35, 5.28], [7.17, 12.34, 3.67], [10.65, 4.54, 7.03], [14.2, 12.92, 11.44], [12.38, 10.31, 9.13], [6.13, 12.98, 12.68], [8.2, 1.74, 8.66], [5.33, 6.18, 9.87], [6.05, 11.5, 1.13]], "Se": [[0.36, 13.4, 1.73], [9.98, 13.56, 2.55], [0.66, 4.3, 6.87], [11.8, 12.68, 10.25], [13.54, 11.64, 6.94], [11.37, 10.33, 2.2], [2.25, 10.68, 14.11], [12.02, 3.31, 8.92], [9.52, 3.91, 11.69], [13.34, 8.08, 0.52], [5.34, 8.67, 13.15], [3.21, 7.73, 10.42], [12.47, 5.03, 4.15], [6.93, 5.11, 6.41], [2.1, 6.81, 0.06], [14.17, 3.55, 1.1], [6.13, 0.95, 1.79], [13.05, 5.11, 12.19], [7.87, 1.67, 4.71], [12.61, 11.79, 13.44], [8.92, 10.87, 13.77], [3.91, 9.27, 2.75], [3.79, 3.8, 1.21], [5.8, 6.72, 2.22], [13.79, 7.2, 9.02], [1.81, 6.6, 3.85], [9.25, 7.26, 0.09], [2.24, 9.11, 6.85], [9.11, 5.6, 3.6], [11.43, 8.61, 11.29], [0.66, 10.57, 10.19], [2.23, 13.08, 5.15], [9.48, 0.2, 12.81], [13.2, 1.31, 12.2], [0.71, 10.35, 3.78], [2.3, 3.98, 11.84], [9.73, 2.97, 1.24], [4.49, 0.12, 7.64], [13.83, 1.45, 5.03], [2.99, 0.43, 13.81], [10.54, 0.13, 6.3]]}}, "density": {"method": "The volume that VASP's r²SCAN+rVV10 gave after the learned potential's quench.", "known_error": "It was about 4% under the measured density in 32 chalcogenide glasses and films.", "g_per_cm3": 5.51}, "thermal_conductivity": {"method": "Calculated by the harmonic theory of Allen and Feldman, in r²SCAN+rVV10 without spin, by our plane-wave PAW DFT code. That relaxed the cell's atoms again at its volume, to 0.003 eV/Å, and found its force constants by perturbation theory, at 300 eV and Γ. They were interpolated to 4×4×4 wavevectors. The long-ranged forces of the Born charges are left out in this cell, where the filled and empty levels at that k-point, which may be a defect's, lie within 0.5 eV, and the levels there are smeared by 0.05 eV. A mode's diffusivity sums its couplings to the others by the heat flux, and we gave that sum's delta function a Gaussian's standard deviation of 0.36 meV, which is four spacings of the lower half of the modes. The modes have Bose–Einstein statistics, and the structure is frozen at every temperature. Anharmonicity, the long free paths of sound waves, any electrons' heat and a film's interfaces are left out.", "known_error": "It usually reads low, and it failed its check on changes. For about 35 chalcogenide glasses and films at room temperature, it gave a median of about 0.75 of the measured value, and 0.6 to 1.15 for eight in ten. Most bulk selenides read about 0.7, as did Ge₂Sb₂Te₅, the best-measured film, while one laboratory's films and two Te-rich glasses mostly read high. It followed the changes among bulk Ge–Ga–Se glasses, but among like tellurides it did worse than assuming none. Other temperatures are unchecked, and many such glasses soften or crystallise below 600 K.", "at_300_k_w_per_m_k": 0.186, "along_x_y_and_z_at_300_k_w_per_m_k": [0.189, 0.166, 0.202], "by_temperature_w_per_m_k": {"100 K": 0.17, "150 K": 0.179, "200 K": 0.183, "250 K": 0.185, "300 K": 0.186, "400 K": 0.187, "500 K": 0.187, "600 K": 0.188}}, "run_times": ["r²SCAN+rVV10 relaxation, perturbation theory and Allen–Feldman sums in our DFT code (102 atoms): 1,085 s on 16 vCPUs (AMD EPYC)."]}